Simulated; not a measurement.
{"formula": "Mg2NiPd9", "space_group": "P4/mmm", "property": "plasma frequency and Fermi velocity", "method": {"name": "r²SCAN", "program": "The DFT code and BoltzTraP2 26.3.1", "known_error": "In our tests on 28 metals, its plasma frequencies missed the measured ones by 13% in the median and were mostly too high, most of all in the magnets Fe and FeSn, at 1.7 and 2.6 times the measured."}, "notes": ["The sums over the Fermi surface are at 300 K, without spin–orbit coupling. The plasma frequency is Drude's, unscreened. All electrons are taken to have one mean free path λ, which isn't calculated. Correlations that make electrons heavier are left out.", "These are the figures of the magnetic order that is given, and can change much with that order.", "The remaining notes are on the crystal's structure and ground state.", "r²SCAN can give a metal moments that are too large, or that the real one lacks, and can choose the wrong order."], "caution": "Some of these results are doubtful; see the notes after them.", "values": {"plasma_frequency_eV": 4.42, "rms_fermi_velocity_1e5_m_per_s": 3.47, "resistivity_times_mean_free_path_1e-16_ohm_m2": 11.1, "lowest_plasma_frequency_eV": 4.1, "highest_plasma_frequency_eV": 4.57, "resistivity_times_mean_free_path_along_best_axis_1e-16_ohm_m2": 10.4, "resistivity_times_mean_free_path_along_worst_axis_1e-16_ohm_m2": 12.9, "spin_polarisation_of_current_percent": 26}, "structure": {"cell": {"a": 3.896, "c": 11.706}, "sites": [["Mg", "2g", 0, 0, 0.3309], ["Ni", "1a", 0, 0, 0], ["Pd", "1c", 0.5, 0.5, 0], ["Pd", "2e", 0, 0.5, 0.5], ["Pd", "2h", 0.5, 0.5, 0.3296], ["Pd", "4i", 0, 0.5, 0.1595]], "relaxed_in": "r²SCAN", "starting_structure": "a calculated one from the Alexandria database"}, "ground_state": {"method": "r²SCAN", "program": "dft", "energy_above_hull_meV_per_atom": 28, "magnetic_order": "ferromagnetic", "kind_of_order_is_decided_in_this_method": false}, "notes_on_the_results": {"notes": ["The plasma frequency is 4.57 eV in the ab plane and 4.10 along c, with a root mean square of 4.42.", "The resistivity times λ is 10.4 × 10⁻¹⁶ Ω m² in the ab plane and 12.9 along c, with a harmonic mean of 11.1.", "The mean plasma frequency is 3.51 eV for the majority spin and 2.68 eV for the minority spin, which add in squares. In these sums the two spins have 0.35 and 0.56 states per eV and atom, with root-mean-square velocities of 4.45 and 2.69 × 10⁵ m/s. With one relaxation time, the current's spin polarisation is 26%, in favour of the majority spin.", "These figures aren't quite converged: between the two densest k-meshes that gave a result, the lowest, the middle and the highest plasma frequency differ by 0.19, 0.16 and 0.19 eV, and their root mean square by 4%.", "A check of the slopes at some points suggests that the interpolation makes the plasma frequency about 4% too low.", "The remaining notes are on the crystal's structure and ground state.", "The magnetic order is undecided, since the lowest states are too close to rank with confidence.", "In its magnetic order, a distortion shifts atoms by up to 0.02 Å, which is averaged out in the structure that is given.", "The search for the ground state has two passes, and its times and messages cover both. That descent is used where it ends clearly lower. The competing phases had no such descent, so a magnetic one may have a lower state too, which would raise the crystal against it.", "The filling of the orbitals can lower the symmetry, and so split sites and k-points that would be equivalent. The space group, polarity and names of k-points here are those of the structure with any slight distortion averaged out. To within 0.01 Å, the relaxed atoms themselves have the space group P2/m."]}, "run_times": {"this_property": ["r²SCAN single point with band energies, 16 runs (12 atoms, 572 k-points, spin-polarised): from 3.8 min (bands at 330 k-points) to 12 min (bands at 323 k-points) on 4 vCPUs (Intel Xeon), summing to 87 min.", "r²SCAN single point with band energies, 55 runs (12 atoms, 572 k-points, spin-polarised): from 60 s (bands at 365 k-points) to 4.5 min (bands at 376 k-points) on 16 vCPUs (Intel Xeon), summing to 1.7 h.", "BoltzTraP2, band interpolation and Boltzmann transport, 4 runs (12 atoms): from 11 s (23 bands, 118 irreducible k-points) to 96 s (24 bands, 2,313 irreducible k-points) on 4 vCPUs, summing to 2.7 min.", "BoltzTraP2, band interpolation and Boltzmann transport (12 atoms, 24 bands, 6,562 irreducible k-points): 2.3 min on 32 vCPUs (Intel Xeon).", "BoltzTraP2, band interpolation and Boltzmann transport, out of memory (12 atoms, 24 bands, 13,906 irreducible k-points): 4 s on 32 vCPUs (AMD EPYC).", "Together these used 35 vCPU-hours."]}}